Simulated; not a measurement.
{"material": "amorphous Si₀.₅Y₀.₅O₁.₀₇N₀.₄₆ on GaN", "family": "amorphous insulators on GaN and silicon carbide", "design": {"channel": "GaN", "host": "Si", "guest": "Y", "share": 0.5, "nitrogen": 0.3}, "what": "one periodic stack of amorphous Si₀.₅Y₀.₅O₁.₀₇N₀.₄₆ and GaN(0001), with two interfaces", "formula": "Ga120Y23H18N143O55Si23", "method": "Quenched from the melt with the learned potential PET-MAD, and partly relaxed in r²SCAN with the channel's inner planes held. The barriers use this stack's line-up, HSE06 edges for the channel, and dielectric-dependent PBE0 edges for the vibrating glass. The channel is two mirrored halves, whose backs are capped with hydrogen and face each other across a gap.", "check_against_measurements": {"summary": "Barriers for holes were compared with 18 photoemission values from three groups, mostly of simple oxides on GaN. A change of insulator within one group's values was 0.63 eV off, against 1.03 eV for predicting no change, but among the metal oxides alone it was hardly better than predicting no change. Barriers for electrons failed the same check (1.6 eV off, no better than no change), and oxynitrides, the interface's own dipole and the other properties are unchecked.", "properties": {"barrier for holes": {"bar": "missed, with an error in a change of 0.63 eV, where 0.5 was allowed and predicting no change gives 1.03", "least_change_taken_as_resolved": "0.65 eV"}}, "failed": {"barrier for electrons": "an error in a change of 1.63 eV, against a bar of 0.50 and 1.60 for predicting no change"}}, "known_limit": "Against 12 measured cases on GaN and SiC, ten of this method's conduction edges were within about 0.8 eV, as often high as low. MgO's was about 3 eV too low, and that of an oxide of Al and Ti 1.5 eV too high. So a change in the barrier for electrons between insulators was no better than predicting none.", "caveats": ["By our own rule, a cell is partly crystallised if its cations' strongest Bragg peak is over half a perfect crystal's. Glassy ones have 0.15 to 0.4 of it, and some lie between.", "The hybrid's gaps of these glasses can miss those of real films by about 2 eV either way. Silica's is 9.9 eV against a measured 8.9 (Afanas'ev and Stesmans, 2000), and MgO's barriers on GaN are 2.3 eV for holes and 0.1 for electrons, against a measured 1.2 and 2.8 (Supardan and colleagues, 2019)."], "against_photoemission": "This very pair wasn't compared. In the check's SiO₂ on GaN, the barrier for holes is within 0.1 eV of the median of 2 series of measurements (whose values span 1.2 eV). Nitrogen moves the valence edge, and this design may miss by another amount.", "quench_ps": 13.8, "partly_crystallised": false, "strongest_bragg_peak_of_the_cations": 0.226, "barriers_ev": {"electrons": 2.47, "holes": -0.323}, "r2scan_gap_at_one_k_point_ev": 1.088, "largest_force_left_ev_angstrom": 0.114, "structure_from_learned_potential": {"lattice_angstrom": [[9.567, 5.524, 0.0], [-9.567, 5.524, 0.0], [0.0, 0.0, 45.877]], "sites_fractional": [["Ga", 0.9958, 0.5008, 0.6129], ["Ga", 0.159, 0.8321, 0.6101], ["Ga", 0.9929, 0.9899, 0.6116], ["Ga", 0.1611, 0.3237, 0.6145], ["Ga", 0.331, 0.6622, 0.6118], ["Ga", 0.3394, 0.1714, 0.5974], ["Ga", 0.4941, 0.5077, 0.6127], ["Ga", 0.6758, 0.8656, 0.6155], ["Ga", 0.4968, 0.0029, 0.6108], ["Ga", 0.6734, 0.3351, 0.6122], ["Ga", 0.8201, 0.6632, 0.6127], ["Ga", 0.823, 0.1544, 0.6132], ["N", 0.1645, 0.6662, 0.5984], ["N", 0.3291, 0.9977, 0.5952], ["N", 0.164, 0.159, 0.5969], ["N", 0.3233, 0.4929, 0.5975], ["N", 0.4979, 0.8352, 0.5989], ["N", 0.5072, 0.3419, 0.5984], ["N", 0.6593, 0.6782, 0.5996], ["N", 0.8413, 0.0034, 0.5952], ["N", 0.664, 0.1678, 0.5972], ["N", 0.8307, 0.5018, 0.5974], ["N", 0.9905, 0.8252, 0.5971], ["N", 0.9936, 0.3291, 0.6003], ["Ga", 0.1662, 0.6656, 0.5554], ["Ga", 0.3329, 0.9957, 0.5528], ["Ga", 0.1614, 0.1657, 0.5537], ["Ga", 0.3317, 0.4988, 0.5553], ["Ga", 0.5009, 0.8327, 0.5558], ["Ga", 0.5064, 0.3397, 0.5538], ["Ga", 0.6665, 0.6701, 0.5565], ["Ga", 0.8333, 0.9996, 0.5541], ["Ga", 0.6673, 0.1672, 0.555], ["Ga", 0.8341, 0.5012, 0.5552], ["Ga", 0.998, 0.8322, 0.5549], ["Ga", 0.9985, 0.3325, 0.5566], ["N", 0.0, 0.5, 0.541], ["N", 0.1667, 0.8333, 0.541], ["N", 0.0, 0.0, 0.541], ["N", 0.1667, 0.3333, 0.541], ["N", 0.3333, 0.6667, 0.541], ["N", 0.3333, 0.1667, 0.541], ["N", 0.5, 0.5, 0.541], ["N", 0.6667, 0.8333, 0.541], ["N", 0.5, 0.0, 0.541], ["N", 0.6667, 0.3333, 0.541], ["N", 0.8333, 0.6667, 0.541], ["N", 0.8333, 0.1667, 0.541], ["Ga", 0.0, 0.5, 0.4984], ["Ga", 0.1667, 0.8333, 0.4984], ["Ga", 0.0, 0.0, 0.4984], ["Ga", 0.1667, 0.3333, 0.4984], ["Ga", 0.3333, 0.6667, 0.4984], ["Ga", 0.3333, 0.1667, 0.4984], ["Ga", 0.5, 0.5, 0.4984], ["Ga", 0.6667, 0.8333, 0.4984], ["Ga", 0.5, 0.0, 0.4984], ["Ga", 0.6667, 0.3333, 0.4984], ["Ga", 0.8333, 0.6667, 0.4984], ["Ga", 0.8333, 0.1667, 0.4984], ["N", 0.1667, 0.6667, 0.4844], ["N", 0.3333, 1.0, 0.4844], ["N", 0.1667, 0.1667, 0.4844], ["N", 0.3333, 0.5, 0.4844], ["N", 0.5, 0.8333, 0.4844], ["N", 0.5, 0.3333, 0.4844], ["N", 0.6667, 0.6667, 0.4844], ["N", 0.8333, 1.0, 0.4844], ["N", 0.6667, 0.1667, 0.4844], ["N", 0.8333, 0.5, 0.4844], ["N", 0.0, 0.8333, 0.4844], ["N", 1.0, 0.3333, 0.4844], ["Ga", 0.1667, 0.6667, 0.4418], ["Ga", 0.3333, 1.0, 0.4418], ["Ga", 0.1667, 0.1667, 0.4418], ["Ga", 0.3333, 0.5, 0.4418], ["Ga", 0.5, 0.8333, 0.4418], ["Ga", 0.5, 0.3333, 0.4418], ["Ga", 0.6667, 0.6667, 0.4418], ["Ga", 0.8333, 1.0, 0.4418], ["Ga", 0.6667, 0.1667, 0.4418], ["Ga", 0.8333, 0.5, 0.4418], ["Ga", 0.0, 0.8333, 0.4418], ["Ga", 1.0, 0.3333, 0.4418], ["N", 0.0, 0.5, 0.4278], ["N", 0.1667, 0.8333, 0.4278], ["N", 0.0, 0.0, 0.4278], ["N", 0.1667, 0.3333, 0.4278], ["N", 0.3333, 0.6667, 0.4278], ["N", 0.3333, 0.1667, 0.4278], ["N", 0.5, 0.5, 0.4278], ["N", 0.6667, 0.8333, 0.4278], ["N", 0.5, 0.0, 0.4278], ["N", 0.6667, 0.3333, 0.4278], ["N", 0.8333, 0.6667, 0.4278], ["N", 0.8333, 0.1667, 0.4278], ["Ga", 0.0, 0.5, 0.3851], ["Ga", 0.1667, 0.8333, 0.3851], ["Ga", 0.0, 0.0, 0.3851], ["Ga", 0.1667, 0.3333, 0.3851], ["Ga", 0.3333, 0.6667, 0.3851], ["Ga", 0.3333, 0.1667, 0.3851], ["Ga", 0.5, 0.5, 0.3851], ["Ga", 0.6667, 0.8333, 0.3851], ["Ga", 0.5, 0.0, 0.3851], ["Ga", 0.6667, 0.3333, 0.3851], ["Ga", 0.8333, 0.6667, 0.3851], ["Ga", 0.8333, 0.1667, 0.3851], ["N", 0.1667, 0.6667, 0.3712], ["N", 0.3333, 1.0, 0.3712], ["N", 0.1667, 0.1667, 0.3712], ["N", 0.3333, 0.5, 0.3712], ["N", 0.5, 0.8333, 0.3712], ["N", 0.5, 0.3333, 0.3712], ["N", 0.6667, 0.6667, 0.3712], ["N", 0.8333, 1.0, 0.3712], ["N", 0.6667, 0.1667, 0.3712], ["N", 0.8333, 0.5, 0.3712], ["N", 0.0, 0.8333, 0.3712], ["N", 1.0, 0.3333, 0.3712], ["H", 0.3333, 1.0, 0.349], ["H", 0.1667, 0.1667, 0.349], ["H", 0.3333, 0.5, 0.349], ["H", 0.5, 0.8333, 0.349], ["H", 0.6667, 0.6667, 0.349], ["H", 0.6667, 0.1667, 0.349], ["H", 0.8333, 0.5, 0.349], ["H", 0.0, 0.8333, 0.349], ["H", 1.0, 0.3333, 0.349], ["Ga", 0.0063, 0.5032, 0.9985], ["Ga", 0.1722, 0.8392, 0.0052], ["Ga", 0.0072, 0.0052, 0.9982], ["Ga", 0.1716, 0.3362, 0.0028], ["Ga", 0.3321, 0.6668, 0.9954], ["Ga", 0.3396, 0.1727, 0.0035], ["Ga", 0.5031, 0.5051, 0.0024], ["Ga", 0.6699, 0.8344, 0.9964], ["Ga", 0.503, 0.0044, 0.9961], ["Ga", 0.6711, 0.3437, 0.0], ["Ga", 0.8427, 0.6747, 0.003], ["Ga", 0.836, 0.1692, 0.0054], ["N", 0.1701, 0.6675, 0.0138], ["N", 0.3447, 0.0073, 0.0148], ["N", 0.1691, 0.1688, 0.0149], ["N", 0.3368, 0.5066, 0.0144], ["N", 0.5014, 0.8358, 0.0105], ["N", 0.5076, 0.341, 0.0161], ["N", 0.6721, 0.6725, 0.0138], ["N", 0.8355, 0.0013, 0.0124], ["N", 0.6685, 0.1716, 0.0116], ["N", 0.8407, 0.5031, 0.0136], ["N", 0.0055, 0.8429, 0.0167], ["N", 0.0015, 0.3357, 0.0146], ["Ga", 0.1677, 0.6656, 0.0564], ["Ga", 0.336, 0.0014, 0.0572], ["Ga", 0.1661, 0.1659, 0.0572], ["Ga", 0.3342, 0.5021, 0.0568], ["Ga", 0.4996, 0.8331, 0.0546], ["Ga", 0.5013, 0.3349, 0.0578], ["Ga", 0.6673, 0.6679, 0.0566], ["Ga", 0.8335, 0.998, 0.0564], ["Ga", 0.6648, 0.1667, 0.0565], ["Ga", 0.8348, 0.5002, 0.0565], ["Ga", 0.0006, 0.835, 0.058], ["Ga", 0.0009, 0.3349, 0.0575], ["N", 0.0, 0.5, 0.0706], ["N", 0.1667, 0.8333, 0.0706], ["N", 0.0, 0.0, 0.0706], ["N", 0.1667, 0.3333, 0.0706], ["N", 0.3333, 0.6667, 0.0706], ["N", 0.3333, 0.1667, 0.0706], ["N", 0.5, 0.5, 0.0706], ["N", 0.6667, 0.8333, 0.0706], ["N", 0.5, 0.0, 0.0706], ["N", 0.6667, 0.3333, 0.0706], ["N", 0.8333, 0.6667, 0.0706], ["N", 0.8333, 0.1667, 0.0706], ["Ga", 0.0, 0.5, 0.1132], ["Ga", 0.1667, 0.8333, 0.1132], ["Ga", 0.0, 0.0, 0.1132], ["Ga", 0.1667, 0.3333, 0.1132], ["Ga", 0.3333, 0.6667, 0.1132], ["Ga", 0.3333, 0.1667, 0.1132], ["Ga", 0.5, 0.5, 0.1132], ["Ga", 0.6667, 0.8333, 0.1132], ["Ga", 0.5, 0.0, 0.1132], ["Ga", 0.6667, 0.3333, 0.1132], ["Ga", 0.8333, 0.6667, 0.1132], ["Ga", 0.8333, 0.1667, 0.1132], ["N", 0.1667, 0.6667, 0.1272], ["N", 0.3333, 1.0, 0.1272], ["N", 0.1667, 0.1667, 0.1272], ["N", 0.3333, 0.5, 0.1272], ["N", 0.5, 0.8333, 0.1272], ["N", 0.5, 0.3333, 0.1272], ["N", 0.6667, 0.6667, 0.1272], ["N", 0.8333, 1.0, 0.1272], ["N", 0.6667, 0.1667, 0.1272], ["N", 0.8333, 0.5, 0.1272], ["N", 0.0, 0.8333, 0.1272], ["N", 1.0, 0.3333, 0.1272], ["Ga", 0.1667, 0.6667, 0.1698], ["Ga", 0.3333, 1.0, 0.1698], ["Ga", 0.1667, 0.1667, 0.1698], ["Ga", 0.3333, 0.5, 0.1698], ["Ga", 0.5, 0.8333, 0.1698], ["Ga", 0.5, 0.3333, 0.1698], ["Ga", 0.6667, 0.6667, 0.1698], ["Ga", 0.8333, 1.0, 0.1698], ["Ga", 0.6667, 0.1667, 0.1698], ["Ga", 0.8333, 0.5, 0.1698], ["Ga", 0.0, 0.8333, 0.1698], ["Ga", 1.0, 0.3333, 0.1698], ["N", 0.0, 0.5, 0.1838], ["N", 0.1667, 0.8333, 0.1838], ["N", 0.0, 0.0, 0.1838], ["N", 0.1667, 0.3333, 0.1838], ["N", 0.3333, 0.6667, 0.1838], ["N", 0.3333, 0.1667, 0.1838], ["N", 0.5, 0.5, 0.1838], ["N", 0.6667, 0.8333, 0.1838], ["N", 0.5, 0.0, 0.1838], ["N", 0.6667, 0.3333, 0.1838], ["N", 0.8333, 0.6667, 0.1838], ["N", 0.8333, 0.1667, 0.1838], ["Ga", 0.0, 0.5, 0.2264], ["Ga", 0.1667, 0.8333, 0.2264], ["Ga", 0.0, 0.0, 0.2264], ["Ga", 0.1667, 0.3333, 0.2264], ["Ga", 0.3333, 0.6667, 0.2264], ["Ga", 0.3333, 0.1667, 0.2264], ["Ga", 0.5, 0.5, 0.2264], ["Ga", 0.6667, 0.8333, 0.2264], ["Ga", 0.5, 0.0, 0.2264], ["Ga", 0.6667, 0.3333, 0.2264], ["Ga", 0.8333, 0.6667, 0.2264], ["Ga", 0.8333, 0.1667, 0.2264], ["N", 0.1667, 0.6667, 0.2404], ["N", 0.3333, 1.0, 0.2404], ["N", 0.1667, 0.1667, 0.2404], ["N", 0.3333, 0.5, 0.2404], ["N", 0.5, 0.8333, 0.2404], ["N", 0.5, 0.3333, 0.2404], ["N", 0.6667, 0.6667, 0.2404], ["N", 0.8333, 1.0, 0.2404], ["N", 0.6667, 0.1667, 0.2404], ["N", 0.8333, 0.5, 0.2404], ["N", 0.0, 0.8333, 0.2404], ["N", 1.0, 0.3333, 0.2404], ["H", 0.3333, 1.0, 0.2626], ["H", 0.1667, 0.1667, 0.2626], ["H", 0.3333, 0.5, 0.2626], ["H", 0.5, 0.8333, 0.2626], ["H", 0.6667, 0.6667, 0.2626], ["H", 0.6667, 0.1667, 0.2626], ["H", 0.8333, 0.5, 0.2626], ["H", 0.0, 0.8333, 0.2626], ["H", 1.0, 0.3333, 0.2626], ["Si", 0.2285, 0.6222, 0.8228], ["O", 0.7391, 0.0034, 0.7797], ["O", 0.5804, 0.142, 0.7923], ["O", 0.1772, 0.865, 0.9658], ["O", 0.171, 0.9419, 0.7828], ["Y", 0.0562, 0.9183, 0.8748], ["O", 0.108, 0.2872, 0.8202], ["Y", 0.4946, 0.5387, 0.8359], ["O", 0.886, 0.048, 0.8295], ["N", 0.1803, 0.2569, 0.7681], ["Y", 0.7977, 0.1793, 0.8133], ["Si", 0.081, 0.7963, 0.7661], ["N", 0.9366, 0.0226, 0.7409], ["O", 0.3064, 0.0457, 0.9107], ["Y", 0.4758, 0.8239, 0.8599], ["N", 0.0408, 0.7986, 0.9166], ["Si", 0.8494, 0.4284, 0.6751], ["N", 0.9079, 0.2298, 0.7507], ["O", 0.9209, 0.8432, 0.8234], ["O", 0.4753, 0.4975, 0.7176], ["N", 0.0298, 0.5037, 0.7395], ["O", 0.1786, 0.4186, 0.9129], ["O", 0.3063, 0.6523, 0.7129], ["O", 0.6596, 0.3766, 0.9598], ["N", 0.7134, 0.7613, 0.7611], ["O", 0.4272, 0.9909, 0.7076], ["O", 0.3456, 0.6055, 0.8411], ["Si", 0.5071, 0.3548, 0.9492], ["Y", 0.2088, 0.2122, 0.9299], ["Si", 0.034, 0.8501, 0.9502], ["Y", 0.8158, 0.5415, 0.7496], ["O", 0.3102, 0.7936, 0.8194], ["N", 0.8132, 0.8566, 0.8751], ["Si", 0.59, 0.2792, 0.8078], ["Y", 0.0638, 0.0533, 0.8028], ["O", 0.2049, 0.0297, 0.7023], ["Si", 0.1699, 0.6564, 0.7255], ["O", 0.5233, 0.8918, 0.9101], ["O", 0.3795, 0.461, 0.7948], ["Y", 0.3069, 0.8185, 0.6729], ["O", 0.4282, 0.2541, 0.8135], ["Si", 0.0558, 0.203, 0.7428], ["N", 0.9969, 0.6441, 0.7856], ["Y", 0.8506, 0.9703, 0.9228], ["O", 0.6149, 0.0449, 0.849], ["Si", 0.7021, 0.6829, 0.8816], ["O", 0.1164, 0.7078, 0.6983], ["O", 0.5415, 0.665, 0.8814], ["Y", 0.6043, 0.4661, 0.6807], ["Si", 0.9693, 0.3433, 0.7214], ["O", 0.2577, 0.7465, 0.8835], ["Y", 0.8697, 0.564, 0.9266], ["O", 0.4033, 0.1621, 0.7452], ["Si", 0.1617, 0.4762, 0.9449], ["Y", 0.3968, 0.9317, 0.7806], ["N", 0.0206, 0.9961, 0.957], ["Y", 0.5435, 0.7362, 0.7274], ["O", 0.8515, 0.2417, 0.8668], ["O", 0.7655, 0.0983, 0.9352], ["O", 0.9016, 0.7024, 0.9649], ["O", 0.0144, 0.7131, 0.8608], ["Si", 0.6349, 0.8229, 0.7855], ["Y", 0.949, 0.125, 0.6757], ["N", 0.1556, 0.2721, 0.6538], ["O", 0.7841, 0.7967, 0.7051], ["Y", 0.9542, 0.7599, 0.683], ["Si", 0.7966, 0.0567, 0.7464], ["O", 0.7865, 0.6398, 0.6517], ["Si", 0.208, 0.3846, 0.7938], ["O", 0.5002, 0.4936, 0.9613], ["O", 0.4604, 0.0111, 0.6493], ["N", 0.0994, 0.3031, 0.7121], ["O", 0.5015, 0.0185, 0.9547], ["O", 0.0025, 0.5262, 0.899], ["Si", 0.608, 0.05, 0.926], ["N", 0.459, 0.3249, 0.9145], ["O", 0.369, 0.2206, 0.9649], ["Y", 0.6324, 0.1124, 0.6806], ["O", 0.4616, 0.4835, 0.6521], ["Si", 0.8062, 0.8805, 0.8374], ["O", 0.8855, 0.3891, 0.7929], ["N", 0.3065, 0.6375, 0.9536], ["N", 0.6935, 0.3136, 0.8381], ["O", 0.3253, 0.6514, 0.6521], ["Y", 0.2867, 0.8451, 0.9269], ["Si", 0.8532, 0.8398, 0.738], ["Y", 0.5083, 0.6611, 0.9308], ["O", 0.9783, 0.5183, 0.6527], ["O", 0.9995, 0.9772, 0.653], ["N", 0.9631, 0.7761, 0.7402], ["O", 0.1892, 0.0759, 0.8405], ["Si", 0.0289, 0.5094, 0.7785], ["O", 0.7177, 0.6394, 0.9144], ["Si", 0.4527, 0.1825, 0.8996], ["O", 0.1633, 0.8668, 0.6496], ["Y", 0.2338, 0.1054, 0.6592], ["O", 0.673, 0.8204, 0.9565], ["N", 0.4885, 0.7975, 0.7686], ["Y", 0.4233, 0.3583, 0.7584], ["Y", 0.2874, 0.4655, 0.6803], ["O", 0.2126, 0.7787, 0.7506], ["O", 0.0497, 0.1141, 0.8974], ["N", 0.6048, 0.1702, 0.901], ["Si", 0.3389, 0.2144, 0.8446], ["O", 0.6999, 0.3348, 0.6542], ["N", 0.6404, 0.7932, 0.8222], ["Y", 0.0774, 0.3294, 0.8685], ["O", 0.4481, 0.2268, 0.6879], ["O", 0.6878, 0.9978, 0.7195], ["Si", 0.0958, 0.6347, 0.8737], ["O", 0.1591, 0.3411, 0.963], ["Y", 0.8725, 0.5549, 0.8295], ["Si", 0.3688, 0.1003, 0.7127], ["O", 0.3269, 0.3435, 0.8568], ["N", 0.0827, 0.5354, 0.8442], ["O", 0.4322, 0.1737, 0.8645], ["N", 0.743, 0.0336, 0.6477], ["N", 0.1812, 0.5253, 0.7902], ["O", 0.7012, 0.5818, 0.8555], ["N", 0.8089, 0.5128, 0.7014], ["Si", 0.6851, 0.1978, 0.8659], ["O", 0.6399, 0.414, 0.7842], ["O", 0.0204, 0.4828, 0.9577], ["N", 0.8632, 0.2959, 0.6917]]}, "structure_after_r2scan": {"lattice_angstrom": [[9.567, 5.524, 0.0], [-9.567, 5.524, 0.0], [0.0, 0.0, 45.877]], "sites_fractional": [["Ga", 0.9942, 0.4983, 0.6131], ["Ga", 0.1575, 0.8298, 0.6103], ["Ga", 0.9913, 0.9877, 0.6116], ["Ga", 0.1595, 0.321, 0.6149], ["Ga", 0.3298, 0.6596, 0.612], ["Ga", 0.3385, 0.1698, 0.5978], ["Ga", 0.493, 0.5052, 0.6128], ["Ga", 0.6745, 0.8632, 0.6158], ["Ga", 0.4953, 0.9994, 0.611], ["Ga", 0.6724, 0.3326, 0.6124], ["Ga", 0.8189, 0.6607, 0.613], ["Ga", 0.8214, 0.1514, 0.6132], ["N", 0.1632, 0.6641, 0.5984], ["N", 0.3281, 0.9961, 0.5954], ["N", 0.1631, 0.157, 0.5968], ["N", 0.3225, 0.4908, 0.5975], ["N", 0.4969, 0.8325, 0.5987], ["N", 0.5067, 0.3399, 0.5983], ["N", 0.6584, 0.676, 0.5997], ["N", 0.8396, 0.0008, 0.5951], ["N", 0.6623, 0.1651, 0.5972], ["N", 0.8296, 0.4995, 0.5975], ["N", 0.9893, 0.8231, 0.5971], ["N", 0.9922, 0.3273, 0.6002], ["Ga", 0.166, 0.6653, 0.5557], ["Ga", 0.3329, 0.9956, 0.5531], ["Ga", 0.1615, 0.1656, 0.554], ["Ga", 0.3315, 0.4987, 0.5555], ["Ga", 0.5008, 0.8324, 0.5559], ["Ga", 0.5065, 0.3397, 0.5541], ["Ga", 0.6663, 0.6701, 0.5568], ["Ga", 0.8333, 0.9994, 0.5542], ["Ga", 0.6671, 0.1669, 0.5552], ["Ga", 0.8339, 0.501, 0.5554], ["Ga", 0.9977, 0.8318, 0.5551], ["Ga", 0.9983, 0.3322, 0.5568], ["N", 0.0, 0.5, 0.541], ["N", 0.1667, 0.8333, 0.541], ["N", 0.0, 0.0, 0.541], ["N", 0.1667, 0.3333, 0.541], ["N", 0.3333, 0.6667, 0.541], ["N", 0.3333, 0.1667, 0.541], ["N", 0.5, 0.5, 0.541], ["N", 0.6667, 0.8333, 0.541], ["N", 0.5, 0.0, 0.541], ["N", 0.6667, 0.3333, 0.541], ["N", 0.8333, 0.6667, 0.541], ["N", 0.8333, 0.1667, 0.541], ["Ga", 0.0, 0.5, 0.4984], ["Ga", 0.1667, 0.8333, 0.4984], ["Ga", 0.0, 0.0, 0.4984], ["Ga", 0.1667, 0.3333, 0.4984], ["Ga", 0.3333, 0.6667, 0.4984], ["Ga", 0.3333, 0.1667, 0.4984], ["Ga", 0.5, 0.5, 0.4984], ["Ga", 0.6667, 0.8333, 0.4984], ["Ga", 0.5, 0.0, 0.4984], ["Ga", 0.6667, 0.3333, 0.4984], ["Ga", 0.8333, 0.6667, 0.4984], ["Ga", 0.8333, 0.1667, 0.4984], ["N", 0.1667, 0.6667, 0.4844], ["N", 0.3333, 1.0, 0.4844], ["N", 0.1667, 0.1667, 0.4844], ["N", 0.3333, 0.5, 0.4844], ["N", 0.5, 0.8333, 0.4844], ["N", 0.5, 0.3333, 0.4844], ["N", 0.6667, 0.6667, 0.4844], ["N", 0.8333, 1.0, 0.4844], ["N", 0.6667, 0.1667, 0.4844], ["N", 0.8333, 0.5, 0.4844], ["N", 0.0, 0.8333, 0.4844], ["N", 1.0, 0.3333, 0.4844], ["Ga", 0.1667, 0.6667, 0.4418], ["Ga", 0.3333, 1.0, 0.4418], ["Ga", 0.1667, 0.1667, 0.4418], ["Ga", 0.3333, 0.5, 0.4418], ["Ga", 0.5, 0.8333, 0.4418], ["Ga", 0.5, 0.3333, 0.4418], ["Ga", 0.6667, 0.6667, 0.4418], ["Ga", 0.8333, 1.0, 0.4418], ["Ga", 0.6667, 0.1667, 0.4418], ["Ga", 0.8333, 0.5, 0.4418], ["Ga", 0.0, 0.8333, 0.4418], ["Ga", 1.0, 0.3333, 0.4418], ["N", 0.0, 0.5, 0.4278], ["N", 0.1667, 0.8333, 0.4278], ["N", 0.0, 0.0, 0.4278], ["N", 0.1667, 0.3333, 0.4278], ["N", 0.3333, 0.6667, 0.4278], ["N", 0.3333, 0.1667, 0.4278], ["N", 0.5, 0.5, 0.4278], ["N", 0.6667, 0.8333, 0.4278], ["N", 0.5, 0.0, 0.4278], ["N", 0.6667, 0.3333, 0.4278], ["N", 0.8333, 0.6667, 0.4278], ["N", 0.8333, 0.1667, 0.4278], ["Ga", 0.0, 0.5, 0.3851], ["Ga", 0.1667, 0.8333, 0.3851], ["Ga", 0.0, 0.0, 0.3851], ["Ga", 0.1667, 0.3333, 0.3851], ["Ga", 0.3333, 0.6667, 0.3851], ["Ga", 0.3333, 0.1667, 0.3851], ["Ga", 0.5, 0.5, 0.3851], ["Ga", 0.6667, 0.8333, 0.3851], ["Ga", 0.5, 0.0, 0.3851], ["Ga", 0.6667, 0.3333, 0.3851], ["Ga", 0.8333, 0.6667, 0.3851], ["Ga", 0.8333, 0.1667, 0.3851], ["N", 0.1667, 0.6667, 0.3712], ["N", 0.3333, 1.0, 0.3712], ["N", 0.1667, 0.1667, 0.3712], ["N", 0.3333, 0.5, 0.3712], ["N", 0.5, 0.8333, 0.3712], ["N", 0.5, 0.3333, 0.3712], ["N", 0.6667, 0.6667, 0.3712], ["N", 0.8333, 1.0, 0.3712], ["N", 0.6667, 0.1667, 0.3712], ["N", 0.8333, 0.5, 0.3712], ["N", 0.0, 0.8333, 0.3712], ["N", 1.0, 0.3333, 0.3712], ["H", 0.3333, 1.0, 0.349], ["H", 0.1667, 0.1667, 0.349], ["H", 0.3333, 0.5, 0.349], ["H", 0.5, 0.8333, 0.349], ["H", 0.6667, 0.6667, 0.349], ["H", 0.6667, 0.1667, 0.349], ["H", 0.8333, 0.5, 0.349], ["H", 0.0, 0.8333, 0.349], ["H", 1.0, 0.3333, 0.349], ["Ga", 0.0066, 0.5022, 0.9983], ["Ga", 0.1717, 0.8379, 0.0047], ["Ga", 0.0071, 0.0042, 0.9978], ["Ga", 0.1717, 0.335, 0.0024], ["Ga", 0.3317, 0.6656, 0.9951], ["Ga", 0.3398, 0.1721, 0.0031], ["Ga", 0.5029, 0.5038, 0.0021], ["Ga", 0.6692, 0.8332, 0.9963], ["Ga", 0.5028, 0.0033, 0.996], ["Ga", 0.6712, 0.3431, 0.9998], ["Ga", 0.8424, 0.674, 0.0026], ["Ga", 0.8363, 0.1687, 0.004], ["N", 0.1699, 0.6669, 0.0139], ["N", 0.3442, 0.0064, 0.0146], ["N", 0.1695, 0.1682, 0.0149], ["N", 0.3368, 0.5054, 0.0144], ["N", 0.5012, 0.8351, 0.0107], ["N", 0.5078, 0.3403, 0.0161], ["N", 0.672, 0.6712, 0.0139], ["N", 0.8354, 0.001, 0.0123], ["N", 0.6689, 0.1711, 0.0116], ["N", 0.8411, 0.5026, 0.0136], ["N", 0.0057, 0.8418, 0.0165], ["N", 0.0016, 0.3346, 0.0145], ["Ga", 0.1676, 0.6656, 0.0562], ["Ga", 0.3359, 0.0013, 0.0568], ["Ga", 0.1661, 0.166, 0.0569], ["Ga", 0.3342, 0.502, 0.0565], ["Ga", 0.4994, 0.8329, 0.0544], ["Ga", 0.5012, 0.3348, 0.0575], ["Ga", 0.6673, 0.6678, 0.0564], ["Ga", 0.8335, 0.9983, 0.056], ["Ga", 0.6651, 0.1666, 0.0561], ["Ga", 0.8349, 0.5002, 0.0563], ["Ga", 0.0006, 0.835, 0.0577], ["Ga", 0.0007, 0.3345, 0.0571], ["N", 0.0, 0.5, 0.0706], ["N", 0.1667, 0.8333, 0.0706], ["N", 0.0, 0.0, 0.0706], ["N", 0.1667, 0.3333, 0.0706], ["N", 0.3333, 0.6667, 0.0706], ["N", 0.3333, 0.1667, 0.0706], ["N", 0.5, 0.5, 0.0706], ["N", 0.6667, 0.8333, 0.0706], ["N", 0.5, 0.0, 0.0706], ["N", 0.6667, 0.3333, 0.0706], ["N", 0.8333, 0.6667, 0.0706], ["N", 0.8333, 0.1667, 0.0706], ["Ga", 0.0, 0.5, 0.1132], ["Ga", 0.1667, 0.8333, 0.1132], ["Ga", 0.0, 0.0, 0.1132], ["Ga", 0.1667, 0.3333, 0.1132], ["Ga", 0.3333, 0.6667, 0.1132], ["Ga", 0.3333, 0.1667, 0.1132], ["Ga", 0.5, 0.5, 0.1132], ["Ga", 0.6667, 0.8333, 0.1132], ["Ga", 0.5, 0.0, 0.1132], ["Ga", 0.6667, 0.3333, 0.1132], ["Ga", 0.8333, 0.6667, 0.1132], ["Ga", 0.8333, 0.1667, 0.1132], ["N", 0.1667, 0.6667, 0.1272], ["N", 0.3333, 1.0, 0.1272], ["N", 0.1667, 0.1667, 0.1272], ["N", 0.3333, 0.5, 0.1272], ["N", 0.5, 0.8333, 0.1272], ["N", 0.5, 0.3333, 0.1272], ["N", 0.6667, 0.6667, 0.1272], ["N", 0.8333, 1.0, 0.1272], ["N", 0.6667, 0.1667, 0.1272], ["N", 0.8333, 0.5, 0.1272], ["N", 0.0, 0.8333, 0.1272], ["N", 1.0, 0.3333, 0.1272], ["Ga", 0.1667, 0.6667, 0.1698], ["Ga", 0.3333, 1.0, 0.1698], ["Ga", 0.1667, 0.1667, 0.1698], ["Ga", 0.3333, 0.5, 0.1698], ["Ga", 0.5, 0.8333, 0.1698], ["Ga", 0.5, 0.3333, 0.1698], ["Ga", 0.6667, 0.6667, 0.1698], ["Ga", 0.8333, 1.0, 0.1698], ["Ga", 0.6667, 0.1667, 0.1698], ["Ga", 0.8333, 0.5, 0.1698], ["Ga", 0.0, 0.8333, 0.1698], ["Ga", 1.0, 0.3333, 0.1698], ["N", 0.0, 0.5, 0.1838], ["N", 0.1667, 0.8333, 0.1838], ["N", 0.0, 0.0, 0.1838], ["N", 0.1667, 0.3333, 0.1838], ["N", 0.3333, 0.6667, 0.1838], ["N", 0.3333, 0.1667, 0.1838], ["N", 0.5, 0.5, 0.1838], ["N", 0.6667, 0.8333, 0.1838], ["N", 0.5, 0.0, 0.1838], ["N", 0.6667, 0.3333, 0.1838], ["N", 0.8333, 0.6667, 0.1838], ["N", 0.8333, 0.1667, 0.1838], ["Ga", 0.0, 0.5, 0.2264], ["Ga", 0.1667, 0.8333, 0.2264], ["Ga", 0.0, 0.0, 0.2264], ["Ga", 0.1667, 0.3333, 0.2264], ["Ga", 0.3333, 0.6667, 0.2264], ["Ga", 0.3333, 0.1667, 0.2264], ["Ga", 0.5, 0.5, 0.2264], ["Ga", 0.6667, 0.8333, 0.2264], ["Ga", 0.5, 0.0, 0.2264], ["Ga", 0.6667, 0.3333, 0.2264], ["Ga", 0.8333, 0.6667, 0.2264], ["Ga", 0.8333, 0.1667, 0.2264], ["N", 0.1667, 0.6667, 0.2404], ["N", 0.3333, 1.0, 0.2404], ["N", 0.1667, 0.1667, 0.2404], ["N", 0.3333, 0.5, 0.2404], ["N", 0.5, 0.8333, 0.2404], ["N", 0.5, 0.3333, 0.2404], ["N", 0.6667, 0.6667, 0.2404], ["N", 0.8333, 1.0, 0.2404], ["N", 0.6667, 0.1667, 0.2404], ["N", 0.8333, 0.5, 0.2404], ["N", 0.0, 0.8333, 0.2404], ["N", 1.0, 0.3333, 0.2404], ["H", 0.3333, 1.0, 0.2626], ["H", 0.1667, 0.1667, 0.2626], ["H", 0.3333, 0.5, 0.2626], ["H", 0.5, 0.8333, 0.2626], ["H", 0.6667, 0.6667, 0.2626], ["H", 0.6667, 0.1667, 0.2626], ["H", 0.8333, 0.5, 0.2626], ["H", 0.0, 0.8333, 0.2626], ["H", 1.0, 0.3333, 0.2626], ["Si", 0.2224, 0.6112, 0.8233], ["O", 0.7276, 0.9928, 0.7796], ["O", 0.5712, 0.1332, 0.7929], ["O", 0.1748, 0.8592, 0.9654], ["O", 0.1678, 0.9341, 0.7826], ["Y", 0.0477, 0.9093, 0.8735], ["O", 0.103, 0.2787, 0.8203], ["Y", 0.4865, 0.5261, 0.8369], ["O", 0.8804, 0.037, 0.8279], ["N", 0.1778, 0.2508, 0.7682], ["Y", 0.7932, 0.1712, 0.813], ["Si", 0.0777, 0.7882, 0.7662], ["N", 0.9331, 0.0126, 0.7429], ["O", 0.3083, 0.0462, 0.9122], ["Y", 0.4711, 0.8156, 0.8596], ["N", 0.0369, 0.7971, 0.9162], ["Si", 0.8446, 0.4203, 0.6753], ["N", 0.9031, 0.2202, 0.7505], ["O", 0.9142, 0.8316, 0.8229], ["O", 0.4702, 0.492, 0.717], ["N", 0.026, 0.4953, 0.7394], ["O", 0.1777, 0.4168, 0.9128], ["O", 0.3011, 0.6452, 0.7126], ["O", 0.6599, 0.3766, 0.9599], ["N", 0.7069, 0.752, 0.761], ["O", 0.4244, 0.9878, 0.7078], ["O", 0.3372, 0.5924, 0.842], ["Si", 0.5069, 0.3535, 0.949], ["Y", 0.2085, 0.2071, 0.9288], ["Si", 0.0328, 0.8484, 0.9499], ["Y", 0.8109, 0.5309, 0.75], ["O", 0.3059, 0.783, 0.82], ["N", 0.8079, 0.8508, 0.8744], ["Si", 0.5841, 0.2713, 0.8085], ["Y", 0.0593, 0.0437, 0.802], ["O", 0.1996, 0.0217, 0.7023], ["Si", 0.1644, 0.6481, 0.7255], ["O", 0.5222, 0.8876, 0.9102], ["O", 0.3745, 0.4533, 0.7957], ["Y", 0.3027, 0.8123, 0.6735], ["O", 0.4246, 0.2509, 0.8147], ["Si", 0.0515, 0.1943, 0.7432], ["N", 0.9937, 0.6365, 0.7856], ["Y", 0.8482, 0.964, 0.9221], ["O", 0.6097, 0.0363, 0.8491], ["Si", 0.6973, 0.678, 0.8814], ["O", 0.1114, 0.7002, 0.6983], ["O", 0.5362, 0.6578, 0.8816], ["Y", 0.5996, 0.4609, 0.6812], ["Si", 0.9659, 0.3348, 0.7215], ["O", 0.2515, 0.741, 0.8836], ["Y", 0.8638, 0.5616, 0.9264], ["O", 0.4004, 0.1635, 0.7445], ["Si", 0.1611, 0.4727, 0.9449], ["Y", 0.3928, 0.9183, 0.7812], ["N", 0.0207, 0.9944, 0.9569], ["Y", 0.5396, 0.7321, 0.7272], ["O", 0.8482, 0.2304, 0.8662], ["O", 0.7644, 0.0927, 0.936], ["O", 0.8999, 0.7009, 0.9647], ["O", 0.0057, 0.7032, 0.8611], ["Si", 0.6263, 0.8109, 0.7854], ["Y", 0.9435, 0.1173, 0.6761], ["N", 0.1501, 0.2663, 0.6537], ["O", 0.7839, 0.7929, 0.7052], ["Y", 0.9491, 0.7522, 0.6838], ["Si", 0.7921, 0.0468, 0.7468], ["O", 0.7827, 0.6349, 0.6517], ["Si", 0.2032, 0.3762, 0.794], ["O", 0.4992, 0.4915, 0.9614], ["O", 0.4589, 0.0013, 0.6495], ["N", 0.0958, 0.2945, 0.7123], ["O", 0.5007, 0.0143, 0.9549], ["O", 0.9973, 0.5224, 0.8998], ["Si", 0.6071, 0.0455, 0.9262], ["N", 0.463, 0.3256, 0.9142], ["O", 0.3697, 0.2187, 0.9647], ["Y", 0.6294, 0.1056, 0.681], ["O", 0.4578, 0.4767, 0.6517], ["Si", 0.7995, 0.8707, 0.8365], ["O", 0.879, 0.3806, 0.792], ["N", 0.305, 0.6343, 0.9538], ["N", 0.69, 0.3059, 0.8384], ["O", 0.3219, 0.6464, 0.652], ["Y", 0.2849, 0.8423, 0.9263], ["Si", 0.849, 0.8306, 0.7386], ["Y", 0.5061, 0.6575, 0.9305], ["O", 0.9733, 0.5106, 0.6527], ["O", 0.9958, 0.9727, 0.6527], ["N", 0.9588, 0.7668, 0.7403], ["O", 0.1839, 0.067, 0.8401], ["Si", 0.0244, 0.5014, 0.7786], ["O", 0.7154, 0.6399, 0.9145], ["Si", 0.4539, 0.1801, 0.9001], ["O", 0.1608, 0.8621, 0.6497], ["Y", 0.2286, 0.0989, 0.6596], ["O", 0.6699, 0.8156, 0.9568], ["N", 0.4798, 0.7834, 0.7683], ["Y", 0.4223, 0.3584, 0.7587], ["Y", 0.2845, 0.4594, 0.6808], ["O", 0.2086, 0.7703, 0.7506], ["O", 0.046, 0.1078, 0.8972], ["N", 0.6043, 0.1652, 0.9012], ["Si", 0.3325, 0.2053, 0.8453], ["O", 0.6959, 0.3276, 0.6541], ["N", 0.6324, 0.7821, 0.8221], ["Y", 0.0759, 0.3214, 0.8682], ["O", 0.4404, 0.22, 0.6871], ["O", 0.6864, 0.9907, 0.7192], ["Si", 0.0893, 0.6269, 0.8739], ["O", 0.1594, 0.3374, 0.9627], ["Y", 0.8662, 0.5492, 0.829], ["Si", 0.3645, 0.0962, 0.7127], ["O", 0.316, 0.3309, 0.8583], ["N", 0.0764, 0.5266, 0.8446], ["O", 0.4262, 0.1651, 0.8652], ["N", 0.7415, 0.0293, 0.6473], ["N", 0.1761, 0.5166, 0.7905], ["O", 0.6956, 0.5746, 0.8559], ["N", 0.803, 0.504, 0.7014], ["Si", 0.6826, 0.1897, 0.8657], ["O", 0.6356, 0.4071, 0.7851], ["O", 0.0198, 0.4784, 0.958], ["N", 0.8598, 0.2888, 0.6917]]}, "definitions": "The barrier for holes is the channel's valence edge less the insulator's, and that for electrons is the insulator's conduction edge less the channel's. By our own rule, the glass's valence edge passes over one filled level for every 20 anions, which in oxides usually puts it 0.2 to 0.7 eV under the highest, and with nitrogen can put it further. Its conduction edge passes over up to as many empty levels that are spread over fewer than ten atoms.", "run_times": ["r²SCAN and HSE06 on the channel's crystal (4 atoms): 11 s on 16 vCPUs (Intel Xeon).", "melt, quench and vibrations of the glass with PET-MAD, 6 runs (111 atoms): 2,288 to 2,747 s each on 4 vCPUs (AMD EPYC).", "r²SCAN relaxation of the glass in the DFT code, 6 runs (111 atoms): 110 to 552 s each on 16 vCPUs (AMD EPYC, Intel Xeon).", "levels of the glass in the DFT code, once with HSE06 and twice with dielectric-dependent PBE0, 6 runs (111 atoms): 171 to 619 s each on 16 vCPUs (AMD EPYC, Intel Xeon).", "melt and quench of the insulator on the channel with PET-MAD, 10 runs (292 atoms): 843 to 2,122 s each on 16 vCPUs (AMD EPYC, Intel Xeon).", "r²SCAN relaxation of the stack in the DFT code, 10 runs (382 atoms): 373 to 959 s each on 16 vCPUs (AMD EPYC, Intel Xeon)."]}